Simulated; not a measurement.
{"formula": "NaCl·2H2O", "space_group": "P2_1/c", "property": "lattice thermal conductivity", "of": {"temperature_K": 300}, "method": {"name": "the phonons' Boltzmann equation with three-phonon, four-phonon and isotope scattering, and wave-like tunnelling between branches, on forces from r²SCAN+rVV10", "program": "The DFT code, phono3py 4.13 and FourPhonon 1.3, with our own scripts for the force constants", "known_error": "In our tests near 300 K, some in PBEsol, crystals that were too anharmonic for this method or had imaginary modes came out at 0.3 to 4 times the measured value."}, "notes": ["An element's sites are numbered in the order in which the structure lists them.", "Wavevectors q are in the reciprocal axes of the conventional cell.", "The remaining notes are on the crystal's structure and ground state.", "The gap in r²SCAN+rVV10 is typically 20 to 30% too narrow, by our tests."], "caution": "Some of these results are doubtful; see the notes after them.", "structure": {"cell": {"a": 6.281, "b": 10.021, "c": 6.423, "beta": 115.24}, "sites": [["Na", "4e", 0.0183, 0.1692, 0.4535], ["O", "4e", 0.2156, 0.6785, 0.8296], ["O", "4e", 0.2319, 0.0101, 0.7345], ["H", "4e", 0.2248, 0.5874, 0.7798], ["H", "4e", 0.2527, 0.0418, 0.8856], ["H", "4e", 0.3744, 0.6955, 0.9451], ["H", "4e", 0.386, 0.5212, 0.2536], ["Cl", "4e", 0.2904, 0.122, 0.2159]], "relaxed_in": "r²SCAN+rVV10", "starting_structure": "a measured one from the Crystallography Open Database"}, "values": {"conductivity_W_per_m_K": null}, "ground_state": {"method": "r²SCAN+rVV10", "program": "dft", "energy_above_hull_meV_per_atom": 6, "magnetic_order": "none"}, "notes_on_the_results": {"notes": ["The conductivity isn't settled, since the calculation gives its phonons a mean width of 29.8% of their frequencies, counting none as over 100%, which is too wide for the method, whose limit is 8%. That width may be the method's error, since the crystal has stiff bonds, with phonons up to 3682 cm⁻¹, and where such bonds swing, as in a molecular ion, this method can overstate four-phonon scattering. Without four-phonon scattering, whose calculated rates are unsure once they are so high, the mean width would be 4.2%. The fitted force constants give no imaginary phonon.", "Much of the heat would pass by tunnelling between modes, which this method overestimates in a crystal of weakly bound layers, chains or molecules. The solution itself came to 2.03 W/(m K), as a mean over directions. That and the figures below may be far off, and count as no values. In our tests, crystals that were too anharmonic mostly came out at 0.4 to 0.9 times their measured conductivities, but CuI at 4 times. The force constants were fitted to the forces in 70 randomly displaced supercells, with Born charges found by perturbation theory with r²SCAN.", "By direction, the solution came to 2.06 W/(m K) along a, 2.00 along b and 1.79 along c, and its principal values are 1.71, 2.00 and 2.40. The lowest lies 20° from c. The lowest isn't settled, since much of it is tunnelling between modes, which this method overestimates across weakly bound layers or chains.", "The heat capacity is 2.23 MJ/(m³ K). In displacements as large as classical thermal motion's, the cubic forces are 23% of the harmonic ones. The strongest bonds set that figure, which says little of a loosely held atom. Over all the modes, most of which carry little heat, the phonons' widths are on average 29.8% of their frequencies, and would be 4.2% without four-phonon scattering. Four-phonon collisions make 54% of the scattering of those that carry the heat.", "Half of the heat is carried by phonons below 44 cm⁻¹, and nine tenths below 114, in a spectrum that reaches 3682 and whose widest gap runs from 1675 to 3497. Half is carried by free paths of over 4.3 nm, in modes that hold 0.90% of the heat capacity. Half is carried by phonons that are faster than 2.2 km/s, and half by those that live longer than 1.8 ps. These medians follow whichever modes still carry the heat, so more scattering can raise them.", "By frequency, in steps of 20 cm⁻¹ from zero, the shares of the heat are 11, 36, 18, 16, 6, 4, 3 and 2%, with 4% above 160. By branch, counted from the lowest at each wavevector, the first 6 carry 20, 31, 16, 4, 9 and 1%, and the other 90 together 19%.", "These are the 8 modes with the largest shares of the heat on this mesh of 147 wavevectors, each with its number of equivalent wavevectors, its frequency, speed and lifetime, and their joint share: branch 3 at q = (1/7, 0, 0), ×2, 37 cm⁻¹, 4.2 km/s, 5.4 ps, 5.2%; branch 3 at q = (0, 0, 1/7), ×2, 38 cm⁻¹, 4.4 km/s, 4.1 ps, 4.2%; branch 2 at q = (0, 1/3, 1/7), ×4, 33 cm⁻¹, 2.3 km/s, 6.0 ps, 4.0%; branch 2 at q = (0, 1/3, 0), ×2, 28 cm⁻¹, 2.4 km/s, 6.6 ps, 3.3%; branch 1 at q = (1/7, 0, −1/7), ×2, 20 cm⁻¹, 2.2 km/s, 12 ps, 3.2%; branch 2 at q = (0, 0, 1/7), ×2, 19 cm⁻¹, 2.3 km/s, 11 ps, 3.2%; branch 1 at q = (1/7, 1/3, −1/7), ×4, 32 cm⁻¹, 2.3 km/s, 4.4 ps, 2.8%; branch 2 at q = (1/7, 1/3, 0), ×4, 33 cm⁻¹, 2.3 km/s, 3.9 ps, 2.5%. The modes nearest Γ also stand for the longer waves that the mesh misses, so their shares, and those of the lowest frequencies, depend on the mesh. The four-phonon rates are sampled at random, so the lifetime and share of a mode that is scattered mostly that way can be far off.", "It would be 33% higher without four-phonon scattering, the same with one isotope of each element, and the same by relaxation times, which treat every collision as resisting the flow. Tunnelling between modes gives 79% of it, or 1.6 W/(m K), which is left out of the shares of the heat above. Our own correction for the longest sound waves, which phono3py's mesh samples poorly, gives 4% of the conductivity. In grains of 100 nm, whose walls scatter every phonon, it is 2.00 W/(m K), or 99% as much. That includes 1.6 W/(m K) of tunnelling, which was calculated again with the walls' scattering added to the modes' widths. Of the heat in those grains, tunnelling aside, half is carried below 45 cm⁻¹ and nine tenths below 118, and the lowest three branches carry 65%. Tunnelling isn't calculated again for the mean values without four-phonon scattering and with one isotope of each element, but is held at 1.6 W/(m K).", "By the fitted force constants, the lowest optical mode at Γ is 59 cm⁻¹, with 41% of its kinetic energy on Cl, 35% on O (18% on O2 and 17% on O1) and 20% on Na; and the lowest mode of the waves that double the cell, at q = (1/2, 0, 0), is 34 cm⁻¹, moving the atoms mostly along b, with 37% of its kinetic energy on Cl, 34% on O (20% on O2 and 14% on O1) and 25% on Na. Under 40 cm⁻¹ the fit can be off by tens of cm⁻¹, and can hide a weak instability. A mode can be low because its atoms are heavy, so these shares needn't show which atom is held most loosely.", "At 300 K its phonons are strongly damped. Heat then also shifts their frequencies, which is left out, and can change the value by a third or more. The widths and the four-phonon share may be too high, and the conductivity too low, since the crystal has stiff bonds, with phonons up to 3682 cm⁻¹, and where such bonds swing, as in a molecular ion, this method can overstate four-phonon scattering. Hydrogen's zero-point motion is large, and its effect on the force constants is left out. In our test, r²SCAN gave LiH 1.5 times its measured conductivity, and NaH 3 times a pressed pellet's.", "A separate calculation of its harmonic spectrum, by frozen waves, found no imaginary mode at its own wavevectors."]}, "run_times": {"this_property": ["Drawing of randomly displaced supercells: 3 s on 4 vCPUs (AMD EPYC).", "r²SCAN+rVV10 single point, 74 runs: from 4 s (96 atoms, 2 k-points) to 17 s (160 atoms, 6 k-points) on 16 vCPUs, summing to 12 min.", "r²SCAN DFPT permittivity and Born charges with their ground state (32 atoms, 32 k-points, further k-points of its own for the field's response): 18 s on 16 vCPUs (AMD EPYC).", "phono3py and FourPhonon, phonon Boltzmann transport with three-phonon scattering and randomly sampled four-phonon processes, after a fit of force constants to given forces (32 atoms, 147 three-phonon q-points): 10 min on 16 vCPUs (AMD EPYC).", "Together these used 6.0 vCPU-hours."]}}